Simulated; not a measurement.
{"film": "amorphous Ge₂As₃Se₅", "guest": "Cr", "method": "Plane-wave PAW DFT in our DFT code, at Γ, in fixed periodic cells with one added atom of the guest. Many starts were proposed by a learned potential, and r²SCAN found every structure here, with a cutoff of 330 eV, coarse grids and a held total spin. Energies are single points at those structures, with a free spin and the program's search for lower electronic states, in r²SCAN, r²SCAN+rVV10 and PBEsol at 570 eV, and in HSE06 and DD-PBE0 at 510 eV. (The cutoffs are smooth, and the program's warnings quote their upper ends, 10% higher.) Another method may prefer another site, spin or path than r²SCAN's. DD-PBE0 is PBE0 with 1/ε∞ of exact exchange, here 0.14. A full shell with a wide gap was tested for a magnetic state only in r²SCAN. There is no spin–orbit coupling, and no thermal or zero-point term. A cell's highest filled and lowest empty Kohn–Sham levels are given where they lie at the guest, shifted for its images, which can put them outside the gap.", "cells": "The film is modelled by 6 periodic cells, with no surface, which were chosen from 10 for a low energy and a wide gap. First a learned NEP potential quenched them from the melt at a median rate of about 0.5 K/ps under 0.3 GPa, and the learned PET-MAD-S 1.6 annealed those. r²SCAN, in an earlier build of our DFT code, then aged each by keeping whichever of over 100 local disturbances lowered it, and r²SCAN+rVV10 relaxed it to zero stress. This record uses 2 of them.", "check_against_measurements": "We found no measured energy of solution or charge level to check these against. In As₂Se₃, cells with Cu, Ag or Au are stablest at −1 at mid-gap, while tracers of all three drift as about +1 in the real glass. In HSE06, +1 lies under 0.1 eV higher (4% of the gap or less). The guest's Bader charge is nearly the same at both, so the glass holds the two further electrons. Ten ions' bonds in silica, two silicate glasses and As₂Se₃ were a mean of 3.7% from those in X-ray absorption, and mostly too long, which missed our mark of 3%. The measured ions have compensating charges nearby, which these lack, and six are in a glass of another composition.", "known_errors": "Cells scatter by a median 0.14 eV, and in 10 trials another seed's first search moved the stablest energy by a mean of 0.15 eV (each about 6% of a typical one), and at worst by 0.65 eV. In cells four times as large, 9 energies at charge +1 moved by a mean of 0.02 eV (about 1%), 16 at +2 by 0.10 eV (2%), and 10 at higher charges by 0.25 eV (5%), and at worst by 0.53 eV. About a tenth of charged sites have a potential that is centred away from the guest, and can be further off. VASP's r²SCAN, at the same structures, differed from 21 energies of solution by a mean of 0.04 eV (1.5%). A search twice as hard found a site over 0.1 eV lower for 16 of 81 charges, and ended that much higher for 3. Real films have rarer and deeper sites, and other defects, than a few small cells do, and their density may differ.", "film_alone": {"atoms_in_a_cell": {"As": 30, "Ge": 20, "Se": 50}, "density_g_per_cm3": 4.48, "r²SCAN_permittivity_at_Γ_as_a_median_of_three_cells": {"static": 9.21, "optical": 6.99}, "gap_at_Γ_eV": {"r²SCAN": 1.32, "r²SCAN+rVV10": 1.31, "PBEsol": 1.06, "HSE06": 1.78, "DD-PBE0": 1.85}, "flaws_summed_over_these_cells": {"As with 4 bonds": 1, "Ge with 3 bonds": 2, "Ge with 2 bonds": 2, "Se with 3 bonds": 3, "Se with 1 bonds": 2}}, "definitions": "An energy of solution is that of moving one atom from its own crystal (antiferromagnetic bcc Cr, relaxed in each semilocal method on a dense mesh), or from the vacuum, to the lowest site found in a cell. Any electrons go to or from the middle of that method's gap. A real contact sets another Fermi level, and each eV higher adds the charge × 1 eV, so a negative energy needn't mean that the metal dissolves. A charge is the whole cell's, and needn't be the guest's oxidation state. Its images are corrected by Kumagai and Oba's scheme. Charges from 0 to +4 were tried. A learned potential relaxed over 100 starts in a cell, in its voids and its bonds, and at each charge r²SCAN relaxed the lowest few and some others. The guest replaces no atom, so a slow reaction with the film could end lower. A charge has values only if r²SCAN leaves no loose electron, hole or spin in the film in at least half of the cells, though the film's own bonds may take up or give a pair of electrons. A level under 0 or over the gap lies in a band. Two of the film's atoms count as bonded up to 0.33 Å over their covalent radii's sum, unless both are Si, Ge, B or P and they share two or more N, O or C neighbours. A bond is listed as broken or made only if their distance also changes by over 0.5 Å, and a metal's contacts with metals, Si or Ge aren't listed.", "stablest_charge_at_mid-gap": {"r²SCAN": "0", "r²SCAN+rVV10": "0", "PBEsol": "+1", "HSE06": "0", "DD-PBE0": "0"}, "its_mean_energy_of_solution_eV": {"from_its_crystal": {"r²SCAN": -0.41, "r²SCAN+rVV10": -0.46, "PBEsol": 0.18}, "from_the_free_atom": {"r²SCAN": -3.89, "r²SCAN+rVV10": -4.2, "PBEsol": -4.57, "HSE06": -3.48, "DD-PBE0": -3.61}}, "references'_moments_μB": {"the_free_atom": 6.0, "an_atom_of_its_crystal": {"r²SCAN": 2.4, "r²SCAN+rVV10": 2.4, "PBEsol": 0.0}}, "mean_charge_levels_over_the_valence_edge_eV": {"r²SCAN": {"+3/+2": -0.19, "+2/+1": 0.24, "+1/0": 0.49}, "r²SCAN+rVV10": {"+3/+2": -0.19, "+2/+1": 0.23, "+1/0": 0.47}, "PBEsol": {"+3/+2": -0.12, "+2/+1": -0.06, "+1/0": 0.7}, "HSE06": {"+3/+2": -0.18, "+2/0": 0.62}, "DD-PBE0": {"+3/+2": 0.02, "+2/+1": 0.58, "+1/0": 0.71}}, "methods_agree_on": {"the_stablest_charge": false, "the_sign_from_its_crystal": false, "the_sign_from_the_free_atom": true}, "by_charge": {"0": {"mean_from_its_crystal_eV": {"r²SCAN": -0.41, "r²SCAN+rVV10": -0.46, "PBEsol": 0.35}, "mean_from_the_free_atom_eV": {"r²SCAN": -3.89, "r²SCAN+rVV10": -4.2, "PBEsol": -4.4, "HSE06": -3.48, "DD-PBE0": -3.61}, "r²SCAN_lowest_sites": {"cell 1": {"from_its_crystal_eV": -0.39, "film's_bonds_changed": {"broken": {"As–Se": 1, "Ge–Se": 1}, "made": {"As–Se": 1, "Ge–Se": 1}}, "neighbours_Å": "Se 2.46, Se 2.52, As 2.54, Se 2.63", "guest's_Bader_charge_e": 1.01, "cell's_moment_μB": 4.0, "guest's_Hirshfeld_moment_μB": 3.77, "highest_filled_level": {"over_the_film's_valence_edge_eV": 0.11, "share_on_the_guest": 0.27}, "atoms_within_3.6_Å_of_the_guest_xyz": "Se -2.17 0.64 -0.97; Se 2.07 -0.77 1.21; As 0.07 1.96 1.62; Se -0.60 -2.51 -0.52; As 0.69 -2.76 1.51; As 0.97 0.31 3.20; Se -2.60 -0.92 1.93; Ge -2.20 1.41 2.26"}, "cell 2": {"from_its_crystal_eV": -0.42, "film's_bonds_changed": {"broken": {"Se–Se": 1}}, "neighbours_Å": "Se 2.45, Se 2.56, Se 2.62, Se 2.63, Se 2.79", "guest's_Bader_charge_e": 1.08, "cell's_moment_μB": 4.0, "guest's_Hirshfeld_moment_μB": 3.68, "atoms_within_3.6_Å_of_the_guest_xyz": "Se 1.19 -2.10 -0.42; Se -1.23 -0.42 -2.20; Se -1.12 2.27 0.71; Se 2.02 0.77 1.49; Se -1.39 -1.17 2.12; As 2.01 1.07 -2.46; As 0.20 -2.39 -2.52"}}}, "+1": {"mean_from_its_crystal_eV": {"r²SCAN": -0.24, "r²SCAN+rVV10": -0.27, "PBEsol": 0.18}, "mean_from_the_free_atom_eV": {"r²SCAN": -3.73, "r²SCAN+rVV10": -4.02, "PBEsol": -4.57, "HSE06": -3.13, "DD-PBE0": -3.39}, "r²SCAN_lowest_sites": {"cell 1": {"from_its_crystal_eV": -0.44, "charge_correction_in_that_eV": 0.14, "film's_bonds_changed": {"broken": {"As–Se": 1}}, "neighbours_Å": "Se 2.44, Se 2.51, As 2.53, Se 2.56, Se 2.59", "guest's_Bader_charge_e": 1.11, "cell's_moment_μB": 3.0, "guest's_Hirshfeld_moment_μB": 3.11, "atoms_within_3.6_Å_of_the_guest_xyz": "Se 1.32 -2.05 0.05; Se -0.56 2.45 -0.02; As -2.27 -0.47 -1.02; Se -0.33 -0.36 -2.51; Se -0.35 -0.14 2.56; Ge 0.28 -2.43 2.07; As 2.92 1.22 -0.87; As 1.65 2.83 0.56"}, "cell 2": {"from_its_crystal_eV": -0.03, "charge_correction_in_that_eV": 0.16, "film's_bonds_changed": "none", "neighbours_Å": "Se 2.45, Se 2.48, Se 2.50, As 2.52, Se 2.56, Ge 2.71", "guest's_Bader_charge_e": 1.03, "cell's_moment_μB": 3.0, "guest's_Hirshfeld_moment_μB": 3.04, "atoms_within_3.6_Å_of_the_guest_xyz": "Se -0.63 2.23 0.82; Se 1.46 1.09 -1.69; Se -1.51 -1.35 1.45; As -1.47 -0.70 -1.93; Se 1.19 -2.26 -0.15; Ge 1.55 1.35 1.77"}}}, "+2": {"mean_from_its_crystal_eV": {"r²SCAN": 0.18, "r²SCAN+rVV10": 0.14, "PBEsol": 0.77}, "mean_from_the_free_atom_eV": {"r²SCAN": -3.31, "r²SCAN+rVV10": -3.6, "PBEsol": -3.98, "HSE06": -2.94, "DD-PBE0": -3.05}, "r²SCAN_lowest_sites": {"cell 1": {"from_its_crystal_eV": 0.06, "charge_correction_in_that_eV": 0.46, "film's_bonds_changed": {"broken": {"As–Se": 1, "Ge–Se": 1}, "made": {"As–Se": 1, "Ge–Se": 1}}, "neighbours_Å": "Se 2.53, Ge 2.58, Se 2.58, Se 2.63, Se 2.74, Se 2.76", "guest's_Bader_charge_e": 1.08, "cell's_moment_μB": 4.0, "guest's_Hirshfeld_moment_μB": 3.57, "highest_filled_level": {"over_the_film's_valence_edge_eV": -0.01, "share_on_the_guest": 0.43}, "lowest_empty_level": {"over_the_film's_valence_edge_eV": 0.72, "share_on_the_guest": 0.34}, "atoms_within_3.6_Å_of_the_guest_xyz": "Se -2.24 -1.08 0.47; Ge 1.95 1.65 0.35; Se -0.54 0.69 2.43; Se 0.79 -0.86 -2.35; Se 1.37 -2.21 0.88; Se -1.25 2.11 -1.27; Ge -0.24 1.12 -3.23; Ge -1.23 -1.70 2.74"}, "cell 2": {"from_its_crystal_eV": 0.3, "charge_correction_in_that_eV": 0.58, "film's_bonds_changed": "none", "neighbours_Å": "Se 2.47, Se 2.55, Se 2.57, As 2.58, Se 2.58, Ge 2.90", "guest's_Bader_charge_e": 1.08, "cell's_moment_μB": 4.0, "guest's_Hirshfeld_moment_μB": 3.46, "highest_filled_level": {"over_the_film's_valence_edge_eV": -0.42, "share_on_the_guest": 0.32}, "atoms_within_3.6_Å_of_the_guest_xyz": "Se -0.66 2.26 0.75; Se 1.51 1.13 -1.71; Se 1.17 -2.27 -0.18; As -1.52 -0.71 -1.96; Se -1.57 -1.40 1.50; Ge 1.58 1.47 1.94"}}}, "+3": {"mean_from_its_crystal_eV": {"r²SCAN": 1.03, "r²SCAN+rVV10": 0.99, "PBEsol": 1.42}, "mean_from_the_free_atom_eV": {"r²SCAN": -2.46, "r²SCAN+rVV10": -2.76, "PBEsol": -3.32, "HSE06": -1.87, "DD-PBE0": -2.14}, "r²SCAN_lowest_sites": {"cell 1": {"from_its_crystal_eV": 0.71, "charge_correction_in_that_eV": 1.08, "film's_bonds_changed": {"broken": {"As–Se": 1, "Ge–Se": 1}, "made": {"As–Se": 1, "Ge–Se": 1}}, "neighbours_Å": "Se 2.51, Se 2.56, Se 2.60, Se 2.61, Se 2.61, Ge 2.62", "guest's_Bader_charge_e": 1.18, "cell's_moment_μB": 3.0, "guest's_Hirshfeld_moment_μB": 3.06, "lowest_empty_level": {"over_the_film's_valence_edge_eV": -0.01, "share_on_the_guest": 0.4}, "atoms_within_3.6_Å_of_the_guest_xyz": "Se -2.25 -1.01 0.44; Se -0.62 0.79 2.35; Se 0.81 -0.79 -2.34; Se -1.19 2.01 -1.15; Se 1.55 -1.96 0.74; Ge 1.90 1.76 0.38; Ge -0.23 1.18 -3.24; Ge -1.36 -1.57 2.79"}, "cell 2": {"from_its_crystal_eV": 1.35, "charge_correction_in_that_eV": 1.25, "film's_bonds_changed": "none", "neighbours_Å": "Se 2.44, As 2.53, Se 2.54, Se 2.57, Se 2.57, Ge 2.80", "guest's_Bader_charge_e": 1.16, "cell's_moment_μB": 3.0, "guest's_Hirshfeld_moment_μB": 3.04, "lowest_empty_level": {"over_the_film's_valence_edge_eV": -0.53, "share_on_the_guest": 0.34}, "atoms_within_3.6_Å_of_the_guest_xyz": "Se -0.77 2.23 0.63; As -1.50 -0.69 -1.92; Se 1.48 1.11 -1.74; Se 1.15 -2.29 -0.20; Se -1.59 -1.41 1.44; Ge 1.58 1.43 1.82"}}}}, "charges_with_no_value": {"+4": "In r²SCAN a hole lies in the film, or in a new bond between its anions, in most or all of the cells."}, "doubts": ["Some of these results are doubtful; see the notes after them."], "notes_on_the_results": {"doubts": ["No lower charge than the stablest was tried.", "At charge 0 in cell 1, the guest binds to or undoes a flaw of the cell's own (As with 4 bonds, Ge with 2 bonds, Se with 1 bonds), which may hold some of the charge, and may be rarer in a real film.", "At charge 0 in cell 1, the film ends 0.21 eV lower in r²SCAN once the guest is taken out again, and that gain isn't counted.", "At charge +1 in cell 1, the guest binds to or undoes a flaw of the cell's own (Ge with 2 bonds, Se with 1 bonds), which may hold some of the charge, and may be rarer in a real film.", "At charge +1 in cell 2, the program questions the state or energy in HSE06 and DD-PBE0 (gap_may_close).", "At charge +1 in cell 2, the guest binds to or undoes a flaw of the cell's own (Ge with 3 bonds, Se with 3 bonds), which may hold some of the charge, and may be rarer in a real film.", "At charge +2 in cell 1, the guest binds to or undoes a flaw of the cell's own (Ge with 2 bonds, Ge with 3 bonds, Se with 3 bonds), which may hold some of the charge, and may be rarer in a real film.", "At charge +2 in cell 2, the guest binds to or undoes a flaw of the cell's own (Ge with 3 bonds), which may hold some of the charge, and may be rarer in a real film.", "At charge +3 in cell 1, the guest binds to or undoes a flaw of the cell's own (Ge with 2 bonds, Ge with 3 bonds, Se with 3 bonds), which may hold some of the charge, and may be rarer in a real film.", "At charge +3 in cell 2, the guest binds to or undoes a flaw of the cell's own (Ge with 3 bonds), which may hold some of the charge, and may be rarer in a real film."]}, "run_times": ["the guest's starting places, by geometry alone, 2 runs: 7 to 9 s each on 4 vCPUs (AMD EPYC 9755).", "relaxations with a learned potential, and not DFT, 20 runs (101 atoms): 4 to 13 s each on one shared H100.", "relaxations at each charge, in r²SCAN at the searches' cutoff, in our DFT code, 2 runs (101 atoms): 513 to 595 s each on one H100.", "single points in r²SCAN, then r²SCAN+rVV10, then PBEsol, with the search for lower states, in our DFT code, 10 runs (100 to 101 atoms): 223 to 1,077 s each on 8 vCPUs (AMD EPYC, AMD EPYC 9755, Intel Xeon).", "single points in HSE06, then DD-PBE0, with the search for lower states, in our DFT code, 2 runs (100 atoms): 1,172 to 3,849 s each on 16 vCPUs (AMD EPYC, Intel Xeon).", "single points in HSE06, then DD-PBE0, with the search for lower states, in our DFT code, 8 runs (101 atoms): 41 to 62 s each on one H100.", "relaxations of the film with the guest taken out, in r²SCAN at the searches' cutoff, in our DFT code, 2 runs (100 atoms): 930 to 2,132 s each on 4 vCPUs (AMD EPYC 9755).", "single points in r²SCAN, with the search for lower states, in our DFT code (100 atoms): 363 s on 8 vCPUs (AMD EPYC 9755).", "the free atom in r²SCAN, in our DFT code (1 atoms): 26 s on 8 vCPUs (AMD EPYC).", "the free atom in r²SCAN+rVV10, in our DFT code (1 atoms): 35 s on 8 vCPUs (AMD EPYC).", "the free atom in PBEsol, in our DFT code (1 atoms): 19 s on 8 vCPUs (AMD EPYC).", "the free atom in HSE06, in our DFT code (1 atoms): 29 s on 8 vCPUs (AMD EPYC).", "the free atom in DD-PBE0, in our DFT code (1 atoms): 38 s on 8 vCPUs (AMD EPYC 9755).", "the guest's own crystal, relaxed in r²SCAN, in our DFT code (2 atoms): 11 s on 8 vCPUs (AMD EPYC).", "the guest's own crystal, relaxed in r²SCAN+rVV10, in our DFT code (2 atoms): 11 s on 8 vCPUs (AMD EPYC).", "the guest's own crystal, relaxed in PBEsol, in our DFT code (2 atoms): 16 s on 8 vCPUs (AMD EPYC)."]}